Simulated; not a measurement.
{"formula": "Ag2TeS3", "space_group": "Cmc2_1", "property": "band gap", "method": {"name": "HSE06, without phonons or spin–orbit coupling, but for the values that name the coupling", "program": "dft", "known_error": "In our tests on 80 compounds of Cu or Ag, HSE06 missed the measured gap by 0.35 eV on average, and was usually too narrow."}, "notes": ["HSE06's band edges were sought on its k-mesh, at points where the ground state's bands lie at or near their edges, and where its own levels pointed to a narrower gap. So a place that symmetry doesn't fix is usually taken from those bands, and is only rough.", "The change that spin–orbit coupling makes to the gap is from HSE06 made self-consistent with it.", "Coordinates of k are in the reciprocal axes of the conventional cell."], "caution": "The crystal's structure or ground state is in some doubt; see the notes after the results.", "structure": {"cell": {"a": 11.06, "b": 8.575, "c": 6.36}, "sites": [["Ag", "8b", 0.1581, 0.1452, 0], ["Te", "4a", 0, 0.2896, 0.4658], ["S", "4a", 0, 0.3168, 0.838], ["S", "8b", 0.1772, 0.1384, 0.4011]], "relaxed_in": "r²SCAN+rVV10", "starting_structure": "a calculated one from the Alexandria database"}, "values": {"band_gap_eV": 2.26, "gap_type": "indirect", "valence_top_at": "near k = (0, 0.31, 0)", "conduction_bottom_at": "near k = (1, 0, 0.43)", "least_direct_gap_eV": 2.54, "least_direct_gap_at": "near k = (0, 0.44, 0)", "band_gap_with_spin_orbit_eV": 2.21, "least_direct_gap_with_spin_orbit_eV": 2.45}, "ground_state": {"method": "r²SCAN+rVV10", "program": "dft", "energy_above_hull_meV_per_atom": 56, "band_gap_eV": 1.63, "band_gap_with_spin_orbit_eV": 1.57, "magnetic_order": "none"}, "notes_on_the_results": {"notes": ["The remaining notes are on the crystal's structure and ground state.", "The crystal lies 56 meV per atom above another structure of this formula, a measured one (COD 1509712) in space group Cc."]}, "run_times": {"this_property": ["HSE06 single point with band energies, 2 runs (12 atoms): 18 s (3×3×3 k-mesh, bands at 3 k-points) and 26 s (36 k-points, bands at 7 k-points) on 16 vCPUs (AMD EPYC).", "HSE06+SOC single point with band energies (12 atoms, 3×3×3 k-mesh, bands at 3 k-points): 77 s on 32 vCPUs (AMD EPYC).", "Together these used 53 vCPU-minutes."]}}